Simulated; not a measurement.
{"formula": "LiCuMnCl4", "space_group": "Imma", "property": "altermagnetism and spin splitting", "method": {"name": "r²SCAN+U (U = 1.7 eV on Mn)", "program": "dft", "known_error": "Its classing of a given order agreed with a second analysis for all 137 antiferromagnets in our tests, so it is as sure as the calculated order and structure."}, "notes": ["These values belong to the calculated collinear order, which may well not be the real one, and another order would have others.", "The remaining notes are on the crystal's structure and ground state.", "r²SCAN binds monovalent Cu in halides too weakly against divalent Cu and the metal, by 0.3 to 0.5 eV for each Cu atom in our tests against measurement. So it makes the real CuCl, CuBr and CuI unstable, and halides with less Cu too stable.", "In our tests on five chlorides and bromides, the gap in r²SCAN with a U was up to 1.5 eV too narrow.", "r²SCAN+U can choose the wrong magnetic order, or give one to a crystal that really has none."], "structure": {"cell": {"a": 7.256, "b": 7.433, "c": 10.344}, "sites": [["Li", "4c", 0.25, 0.25, 0.25], ["Cu", "4e", 0, 0.25, 0.6423], ["Mn", "4a", 0, 0, 0], ["Cl", "8h", 0, 0.0133, 0.2423], ["Cl", "8i", 0.2439, 0.25, 1.0004]], "relaxed_in": "r²SCAN+U (U = 1.7 eV on Mn)", "starting_structure": "a calculated one, made by putting other elements into a structure from the Materials Project or the Crystallography Open Database and relaxing it with the learned potential PET-OMat"}, "values": {"is_altermagnet": false, "largest_spin_moment_within_a_sphere_μB": 4.47, "best_other_order_less_best_altermagnet_meV_per_magnetic_atom": -2.1}, "ground_state": {"method": "r²SCAN+U", "program": "dft", "energy_above_hull_meV_per_atom": 14, "magnetic_order": "antiferromagnetic"}, "notes_on_the_results": {"notes": ["In the calculated order, spins are parallel out to 3.72 Å, and opposed in all of the Mn–Mn pairs at 6.32 Å and in none at 7.26 Å. The real crystal's pattern can be another.", "It isn't an altermagnet, since a translation takes one spin's atoms to the other's, which makes the two spins' bands the same at every k-point. Of the orders that were searched, the best altermagnet lies 2.1 meV per Mn higher. That compares the best order of each sort on the structure and k-points of the search's rougher runs, and so leaves out what each gains by relaxing."]}}